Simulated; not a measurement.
{"formula": "Ba2SrBiO6", "space_group": "P2_1/c", "property": "a calculation that gave no result", "of": {"calculation": "the phonons' Boltzmann equation", "settings": {"functional": "r2SCAN", "temperature": 300, "grain": 100}}, "method": {"name": "the phonons' Boltzmann equation, for the crystal as relaxed in r²SCAN", "program": "dft"}, "notes": ["The remaining notes are on the crystal's structure and ground state.", "r²SCAN can give a metal moments that are too large, or that the real one lacks, and can choose the wrong order."], "caution": "The crystal's structure or ground state is in some doubt; see the notes after the results.", "structure": {"cell": {"a": 6.223, "b": 6.305, "c": 10.778, "beta": 125.1}, "sites": [["Ba", "4e", 0.2602, 0.0357, 0.7491], ["Sr", "2a", 0, 0, 0], ["Bi", "2d", 0.5, 0, 0.5], ["O", "4e", 0.1857, 0.0297, 0.2703], ["O", "4e", 0.2756, 0.6972, 0.0408], ["O", "4e", 0.356, 0.2351, 0.05]], "relaxed_in": "r²SCAN", "starting_structure": "a calculated one from the Alexandria database"}, "ground_state": {"method": "r²SCAN", "program": "dft", "energy_above_hull_meV_per_atom": 62, "magnetic_order": "ferromagnetic", "kind_of_order_is_decided_in_this_method": false}, "notes_on_the_results": {"notes": ["The conductivity isn't settled, since in 2 of the first 2 pairs of displaced supercells the electrons settled with other magnetic moments than the crystal's at rest. The supercells have other k-points and another smearing than the ground state, which can change a metal's moments too.", "The remaining notes are on the crystal's structure and ground state.", "The magnetic order is undecided, since the lowest states are too close to rank with confidence.", "The crystal's carriers and moments are those of holes in its anions' p bands. A functional without exact exchange spreads such holes too far, and so can a hybrid on the same symmetric structure. A real crystal would probably trap them, on single anions or in bonds between two, and not be a magnetic metal."]}, "run_times": {"this_calculation": ["Drawing of randomly displaced supercells: 2 s on 4 vCPUs (Intel Xeon).", "r²SCAN single point, 4 runs (spin-polarised): from 44 s (60 atoms, 18 k-points) to 2.1 min (100 atoms, 12 k-points) on 16 vCPUs (AMD EPYC), summing to 5.7 min.", "Together these used 91 vCPU-minutes."]}}